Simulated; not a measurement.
{"formula": "TiO2", "space_group": "P2_1/c", "property": "point defect", "of": {"defect": "N on O's site", "site": ["O", "4e", 0.0537, 0.742, 0.5366]}, "method": {"name": "HSE06 supercell at one k-point, with the atoms held where r²SCAN left them after a search in PBEsol, and corrected for its size", "program": "VASP 6.6.1, with our DFT code for the band gap and the permittivities, and pydefect 0.10.1 for the correction"}, "notes": ["VASP then ran HSE06 on six of the defect's structures and on the perfect cell, with the atoms held. Those are the states that were stable in r²SCAN or might become so, and the hybrid hasn't tested any other charge. The valence-band top is the perfect cell's highest level, moved by r²SCAN's step from its k-point to the true top, and the gap of 3.8 eV is HSE06's by our DFT code.", "In such a compound of Ti, HSE06's gap may be too wide as well as too narrow, and the levels' depths err with it.", "The remaining notes are on the crystal's structure and ground state.", "The gap in r²SCAN is typically 20 to 30% too narrow, by our tests."], "caution": "Some of these results are doubtful; see the notes after them.", "values": {"host_band_gap_eV": 3.84, "stable_charges": [3, 1, -1], "further_charges_may_be_stable": true, "transition_levels": [{"charges": "+3/+1", "above_valence_band_eV": 1.49, "below_conduction_band_eV": 2.35}, {"charges": "+1/-1", "above_valence_band_eV": 1.56, "below_conduction_band_eV": 2.28}]}, "structure": {"cell": {"a": 4.804, "b": 4.866, "c": 5.04, "beta": 99.87}, "sites": [["Ti", "4e", 0.223, 0.0545, 0.2855], ["O", "4e", 0.0537, 0.742, 0.5366], ["O", "4e", 0.4365, 0.1777, 0.6477]], "relaxed_in": "r²SCAN", "starting_structure": "a calculated one from the Materials Project"}, "ground_state": {"method": "r²SCAN", "program": "our DFT code", "energy_above_hull_meV_per_atom": 41, "magnetic_order": "none"}, "notes_on_the_results": {"notes": ["Charges from +3 to −1 were calculated, in a supercell of 96 atoms whose images lie 10.1 Å apart. There, at one mean-value k-point, away from Γ, VASP relaxed 16 defect structures with PBEsol, and then, with r²SCAN, the best at each charge that the defect held. A relaxation stops, often at its first step in the second functional, once it is predicted to gain under 4 meV more in the first or 8 meV in the second, and that gain is counted. One that runs out of steps may have up to 50 meV left. The size correction (after Kumagai and Oba) uses a static permittivity of 21 to 30 by axis. Of two sites it is on the one that is lowest at a charge of −1, by 0.31 eV in PBEsol. Its other charges were started only there, and on another site its levels may differ.", "As the Fermi level rises through the gap, the defect's charge goes from +3 to +1, then −1. (+3/+1) lies 1.49 eV above the valence-band top and 2.35 eV below the conduction-band bottom. It takes more than one electron at once (negative U), and there the charge +2 lies 0.24 eV higher. (+1/−1) lies 1.56 eV above the valence-band top and 2.28 eV below the conduction-band bottom. It takes more than one electron at once (negative U), and there the charge 0 lies 0.31 eV higher.", "Counting from the valence-band top, the study from r²SCAN's energies, in the same gap, has (+3/+1) at 1.29 eV; (+1/−1) at 1.37 eV.", "At a charge of −1, it has 4 Ti at 1.97 to 2.09 Å and 2 O at 2.44 to 2.47 Å, where O had 4 Ti at 1.99 to 2.22 Å and 2 O at 2.42 Å. At a charge of +1, it has 1 O at 1.46 Å and 3 Ti at 1.98 to 2.12 Å, where O had 4 Ti at 1.99 to 2.22 Å and 2 O at 2.42 Å (of which 1 Ti is now 3.04 Å away and 2 O are now 2.74 Å away), and lies 0.8 Å off the site. At a charge of +3, it has 2 O at 1.40 to 1.45 Å and 2 Ti at 2.08 to 2.13 Å, where O had 4 Ti at 1.99 to 2.22 Å and 2 O at 2.42 Å (of which 2 Ti are now 2.54 to 3.43 Å away and 2 O are now 2.92 Å away), and lies 1.1 Å off the site, and one O atom has moved 0.7 Å towards the defect's site.", "No charge more positive than +3 was calculated, though it may reach one, so a level may be missing. Only the nearest neighbours are listed, so longer bonds may be left out.", "The remaining notes are on the crystal's structure and ground state.", "The crystal lies 41 meV per atom above another structure of this formula, a measured one (COD 7206075) in space group I4_1/amd.", "Another structure of this formula, a measured one (COD 9001681) in space group P4_2/mnm, lies 27 meV per atom below the crystal."], "on_the_method": {"known_error": "Only two deep acceptors' levels were checked, which were 0.06 and 0.13 eV deeper than measured."}}, "run_times": {"this_property": ["Our DFT code, r²SCAN single point (12 atoms, 90 k-points): 7 s on 4 vCPUs (AMD EPYC).", "Our DFT code, HSE06 single point with band energies (12 atoms, 90 k-points, bands at 5 k-points): 59 s on 16 vCPUs (AMD EPYC).", "Our DFT code, r²SCAN single point with band energies (12 atoms, 160 k-points, bands at 4 k-points): 10 s on 4 vCPUs (AMD EPYC).", "Our DFT code, r²SCAN DFPT Γ-point phonons, permittivity and Born charges with their ground state (12 atoms, 126 k-points, further k-points of its own for the field's response): 22 s on 16 vCPUs (AMD EPYC).", "pydefect, finite-size charge corrections, 28 runs: 2 to 6 s each on 4 vCPUs (AMD EPYC), summing to 84 s.", "Its runs, timed or not, include those on the perfect crystal, and the semilocal search for the defect's structures."]}}